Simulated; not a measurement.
{"formula": "CaErInCl6", "space_group": "P-31c", "property": "band gap", "method": {"name": "HSE06, without phonons or spin–orbit coupling", "program": "our DFT code"}, "notes": ["Real 4f levels can lie within the gap, and absorb light below it.", "The gap with spin–orbit coupling isn't calculated, since our PAW files with 4f electrons in the core are only scalar-relativistic.", "Spin–orbit coupling, which is left out, may narrow this gap.", "The remaining notes are on the crystal's structure and ground state.", "Er is calculated as trivalent, with its 4f electrons held in the core, so their moment and levels are left out. Its PAW file is pslibrary's, regenerated with an added f projector that was set by agreement with VASP."], "structure": {"cell": {"a": 7.004, "c": 12.928}, "sites": [["Ca", "2c", "1/3", "2/3", 0.25], ["Er", "2d", "2/3", "1/3", 0.25], ["In", "2b", 0, 0, 0], ["Cl", "12i", 0.0124, 0.3805, 0.6338]], "relaxed_in": "r²SCAN+rVV10", "starting_structure": "a calculated one from the Alexandria database"}, "values": {"band_gap_eV": 4.53, "gap_type": "indirect", "valence_top_at": "Γ", "conduction_bottom_at": "M", "least_direct_gap_eV": 4.69, "least_direct_gap_at": "Γ", "band_gap_with_spin_orbit_eV": null}, "ground_state": {"method": "r²SCAN+rVV10", "program": "our DFT code", "energy_above_hull_meV_per_atom": 29, "band_gap_eV": 3.88, "magnetic_order_without_4f_moments": "none"}, "notes_on_the_results": {"on_the_method": {"known_error": "In our tests on ten ionic halides to which it gave 4 to 6 eV, HSE06 was 1.1 to 2.6 eV narrower than the measured band gap."}}, "run_times": {"this_property": ["Our DFT code, HSE06 single point with band energies (18 atoms, 12 k-points, bands at 4 k-points): 76 s on 16 vCPUs (AMD EPYC)."]}}